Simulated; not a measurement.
{"formula": "Li5Au6Sn", "space_group": "Immm", "property": "Bader charges", "method": {"name": "r²SCAN, with Bader's analysis of the density", "program": "our DFT code", "known_error": "In our tests on over 100 crystals, our DFT code's and VASP's mean charges of an element differed by 0.01 e in the median, and by about 0.3 e at most, in perchlorates, where our DFT code's match a calculation with all the electrons."}, "notes": ["A Bader charge is not an oxidation state: in a salt it's usually smaller, and in an alloy it also counts how the atoms share the space.", "Our own script averages the atoms' charges, and gives any maximum of the density on a bond between two like atoms of a non-metal or metalloid to those atoms.", "Electrons between the atoms, as in an electride, count as an atom's unless the density has a maximum there.", "The values leave out spin–orbit coupling."], "values": {"mean_charges_e": {"Li": 0.87, "Au": -0.82, "Sn": 0.59}, "mean_basin_volumes_Å3": {"Li": 3.2, "Au": 25.8, "Sn": 18.9}}, "structure": {"cell": {"a": 4.422, "b": 6.493, "c": 13.222}, "sites": [["Li", "2a", 0, 0, 0], ["Li", "4i", 0, 0, 0.3402], ["Li", "4j", 0.5, 0, 0.1724], ["Au", "4h", 0, 0.279, 0.5], ["Au", "8l", 0, 0.2332, 0.174], ["Sn", "2d", 0.5, 0, 0.5]], "relaxed_in": "r²SCAN", "starting_structure": "a calculated one from the Open Quantum Materials Database"}, "ground_state": {"method": "r²SCAN", "program": "our DFT code", "energy_above_hull_meV_per_atom": 5, "magnetic_order": "none"}, "notes_on_the_results": {"notes": ["The remaining notes are on the crystal's structure and ground state.", "The crystal's relaxation began in space group C2/m with 12 atoms in the primitive cell, and ended within 0.03 Å of the higher symmetry of space group Immm."]}, "run_times": {"this_property": ["Our DFT code, r²SCAN single point with Bader charges (12 atoms, 480 k-points): 16 s on 16 vCPUs (Intel Xeon)."]}}